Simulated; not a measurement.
{"series": "Responses to fields and strains: HfO2 with 2n La on cation sites and n Mo on cation sites, in a cell of 32 formula units, stress-free", "what_changes": "the number n", "about": "These values are gathered from the members' own records, and the series may have further members that aren't given here. A pair of members is compared in the methods that have both. The methods disagree on it if two put it in opposite orders, each by more than any stated margin, and it's otherwise too close to tell if one is within that margin. Signs are counted likewise. A percentage is null where the mean size is within the margin. Agreement between methods doesn't show that they're right.", "quantities": [{"quantity": "the polar phase's mean static permittivity", "methods_and_checks": ["DFT, for one domain at 0 K, from structures that the learned potential PET-MAD proposed. Each functional has its own relaxations. Against measurements, the static permittivity of stress-free cells in r²SCAN+rVV10 had errors of −31 to +145% (8 values) in HfO2 and its alloys and −11 to +27% (6 values) in ZrO2 and its alloys."], "members": [{"member": "n = 0 (Hf32O64)", "r²SCAN+rVV10": 20.9, "r²SCAN": 21.6, "PBEsol": 22.3, "LDA": 21.1, "HSE06": 20.8}, {"member": "n = 1 (Hf29La2MoO64)", "r²SCAN+rVV10": 23.8, "r²SCAN": 24.9, "PBEsol": 25.2, "LDA": 23.6, "HSE06": 23.9}, {"member": "n = 2 (Hf26La4Mo2O64)", "r²SCAN+rVV10": 25.5, "r²SCAN": 26.7, "PBEsol": 26.9, "LDA": 25.7, "HSE06": 27.0}], "agreement": {"margin": 0.3, "all methods": {"on_each_member's_sign": {"agree": 3, "disagree": 0}, "on_each_pair's_order": {"agree": 3, "disagree": 0}}, "r²SCAN against r²SCAN+rVV10": {"on_each_member's_sign": {"agree": 3, "disagree": 0}, "on_each_pair's_order": {"agree": 3, "disagree": 0}, "mean_difference": 1.0, "mean_absolute_difference_as_percent_of_the_mean_size": 4.3, "mean_absolute_difference_in_changes_between_members_as_percent_of_their_mean_size": 10.9}, "PBEsol against r²SCAN+rVV10": {"on_each_member's_sign": {"agree": 3, "disagree": 0}, "on_each_pair's_order": {"agree": 3, "disagree": 0}, "mean_difference": 1.4, "mean_absolute_difference_as_percent_of_the_mean_size": 6.0, "mean_absolute_difference_in_changes_between_members_as_percent_of_their_mean_size": 0.0}, "LDA against r²SCAN+rVV10": {"on_each_member's_sign": {"agree": 3, "disagree": 0}, "on_each_pair's_order": {"agree": 3, "disagree": 0}, "mean_difference": 0.0667, "mean_absolute_difference_as_percent_of_the_mean_size": 0.9, "mean_absolute_difference_in_changes_between_members_as_percent_of_their_mean_size": 8.7}, "HSE06 against r²SCAN+rVV10": {"on_each_member's_sign": {"agree": 3, "disagree": 0}, "on_each_pair's_order": {"agree": 3, "disagree": 0}, "mean_difference": 0.5, "mean_absolute_difference_as_percent_of_the_mean_size": 2.4, "mean_absolute_difference_in_changes_between_members_as_percent_of_their_mean_size": 34.8}}}, {"quantity": "the polar phase's e33, in C/m²", "methods_and_checks": ["DFT, for one domain at 0 K, from structures that the learned potential PET-MAD proposed. Each functional has its own relaxations. Signs are for an axis along the polarisation, as counted from the fluorite structure. This quantity wasn't checked against measurements in HfO2 or ZrO2."], "members": [{"member": "n = 0 (Hf32O64)", "r²SCAN+rVV10": -1.4, "r²SCAN": -1.27, "PBEsol": -1.34, "LDA": -1.47, "HSE06": -1.3}, {"member": "n = 1 (Hf29La2MoO64)", "r²SCAN+rVV10": -1.68, "r²SCAN": -1.7, "PBEsol": -1.6, "LDA": -1.69, "HSE06": -1.62}, {"member": "n = 2 (Hf26La4Mo2O64)", "r²SCAN+rVV10": -1.78, "r²SCAN": -1.76, "PBEsol": -1.63, "LDA": -1.77, "HSE06": -2.36}], "agreement": {"margin": 0.015, "all methods": {"on_each_member's_sign": {"agree": 3, "disagree": 0}, "on_each_pair's_order": {"agree": 3, "disagree": 0}}, "r²SCAN against r²SCAN+rVV10": {"on_each_member's_sign": {"agree": 3, "disagree": 0}, "on_each_pair's_order": {"agree": 3, "disagree": 0}, "mean_difference": 0.0433, "mean_absolute_difference_as_percent_of_the_mean_size": 3.5, "mean_absolute_difference_in_changes_between_members_as_percent_of_their_mean_size": 39.5}, "PBEsol against r²SCAN+rVV10": {"on_each_member's_sign": {"agree": 3, "disagree": 0}, "on_each_pair's_order": {"agree": 3, "disagree": 0}, "mean_difference": 0.0967, "mean_absolute_difference_as_percent_of_the_mean_size": 6.0, "mean_absolute_difference_in_changes_between_members_as_percent_of_their_mean_size": 23.7}, "LDA against r²SCAN+rVV10": {"on_each_member's_sign": {"agree": 3, "disagree": 0}, "on_each_pair's_order": {"agree": 3, "disagree": 0}, "mean_difference": -0.0233, "mean_absolute_difference_as_percent_of_the_mean_size": 1.9, "mean_absolute_difference_in_changes_between_members_as_percent_of_their_mean_size": 21.1}, "HSE06 against r²SCAN+rVV10": {"on_each_member's_sign": {"agree": 3, "disagree": 0}, "on_each_pair's_order": {"agree": 3, "disagree": 0}, "mean_difference": -0.14, "mean_absolute_difference_as_percent_of_the_mean_size": 15.2, "mean_absolute_difference_in_changes_between_members_as_percent_of_their_mean_size": 178.9}}}, {"quantity": "the polar phase's d33 with its plane clamped, in pm/V", "methods_and_checks": ["DFT, for one domain at 0 K, from structures that the learned potential PET-MAD proposed. Each functional has its own relaxations. Signs are for an axis along the polarisation, as counted from the fluorite structure. This quantity wasn't checked against measurements in HfO2 or ZrO2."], "members": [{"member": "n = 0 (Hf32O64)", "r²SCAN+rVV10": -3.42, "r²SCAN": -3.1, "PBEsol": -3.42, "LDA": -3.64, "HSE06": -3.11}, {"member": "n = 1 (Hf29La2MoO64)", "r²SCAN+rVV10": -4.55, "r²SCAN": -4.62, "PBEsol": -4.47, "LDA": -4.6, "HSE06": -4.45}, {"member": "n = 2 (Hf26La4Mo2O64)", "note": "Its own record lists a doubt. The polar phase's softest strain has a modulus of 62 GPa in r²SCAN+rVV10, 50 GPa in r²SCAN, 57 GPa in PBEsol, 65 GPa in LDA and 11 GPa in HSE06, so the constants d that involve it are uncertain.", "r²SCAN+rVV10": -5.43, "r²SCAN": -5.55, "PBEsol": -5.09, "LDA": -5.29, "HSE06": -9.66}], "agreement": {"margin": 0.05, "all methods": {"on_each_member's_sign": {"agree": 3, "disagree": 0}, "on_each_pair's_order": {"agree": 3, "disagree": 0}}, "r²SCAN against r²SCAN+rVV10": {"on_each_member's_sign": {"agree": 3, "disagree": 0}, "on_each_pair's_order": {"agree": 3, "disagree": 0}, "mean_difference": 0.0433, "mean_absolute_difference_as_percent_of_the_mean_size": 3.8, "mean_absolute_difference_in_changes_between_members_as_percent_of_their_mean_size": 21.9}, "PBEsol against r²SCAN+rVV10": {"on_each_member's_sign": {"agree": 3, "disagree": 0}, "on_each_pair's_order": {"agree": 3, "disagree": 0}, "mean_difference": 0.14, "mean_absolute_difference_as_percent_of_the_mean_size": 3.1, "mean_absolute_difference_in_changes_between_members_as_percent_of_their_mean_size": 16.9}, "LDA against r²SCAN+rVV10": {"on_each_member's_sign": {"agree": 3, "disagree": 0}, "on_each_pair's_order": {"agree": 3, "disagree": 0}, "mean_difference": -0.0433, "mean_absolute_difference_as_percent_of_the_mean_size": 3.1, "mean_absolute_difference_in_changes_between_members_as_percent_of_their_mean_size": 17.9}, "HSE06 against r²SCAN+rVV10": {"on_each_member's_sign": {"agree": 3, "disagree": 0}, "on_each_pair's_order": {"agree": 3, "disagree": 0}, "mean_difference": -1.27, "mean_absolute_difference_as_percent_of_the_mean_size": 34.6, "mean_absolute_difference_in_changes_between_members_as_percent_of_their_mean_size": 225.9}}}, {"quantity": "the tetragonal phase's mean static permittivity", "methods_and_checks": ["DFT, for one domain at 0 K, from structures that the learned potential PET-MAD proposed. Each functional has its own relaxations. Against measurements, the static permittivity of stress-free cells in r²SCAN+rVV10 had errors of −31 to +145% (8 values) in HfO2 and its alloys and −11 to +27% (6 values) in ZrO2 and its alloys."], "members": [{"member": "n = 0 (Hf32O64)", "r²SCAN+rVV10": 79.6, "r²SCAN": 122.1, "PBEsol": 85.4, "LDA": 56.2, "HSE06": 81.3}, {"member": "n = 1 (Hf29La2MoO64)", "note": "In every method the tetragonal cell has distorted with the cell's own period, and only 38 to 48% of the Hf and Zr that could have eight bonds keep them. That can halve its permittivity.", "r²SCAN+rVV10": 35.3, "r²SCAN": 37.1, "PBEsol": 37.3, "LDA": 30.9, "HSE06": 34.6}, {"member": "n = 2 (Hf26La4Mo2O64)", "note": "In every method the tetragonal cell has distorted with the cell's own period, and only 27 to 38% of the Hf and Zr that could have eight bonds keep them. That can halve its permittivity.", "r²SCAN+rVV10": 33.1, "r²SCAN": 32.7, "PBEsol": 34.4, "LDA": 35.1, "HSE06": 31.2}], "agreement": {"margin": 0.6, "all methods": {"on_each_member's_sign": {"agree": 3, "disagree": 0}, "on_each_pair's_order": {"agree": 2, "disagree": 1}}, "r²SCAN against r²SCAN+rVV10": {"on_each_member's_sign": {"agree": 3, "disagree": 0}, "on_each_pair's_order": {"agree": 3, "disagree": 0}, "mean_difference": 14.6, "mean_absolute_difference_as_percent_of_the_mean_size": 30.2, "mean_absolute_difference_in_changes_between_members_as_percent_of_their_mean_size": 92.3}, "PBEsol against r²SCAN+rVV10": {"on_each_member's_sign": {"agree": 3, "disagree": 0}, "on_each_pair's_order": {"agree": 3, "disagree": 0}, "mean_difference": 3.03, "mean_absolute_difference_as_percent_of_the_mean_size": 6.1, "mean_absolute_difference_in_changes_between_members_as_percent_of_their_mean_size": 9.7}, "LDA against r²SCAN+rVV10": {"on_each_member's_sign": {"agree": 3, "disagree": 0}, "on_each_pair's_order": {"agree": 2, "disagree": 1}, "mean_difference": -8.6, "mean_absolute_difference_as_percent_of_the_mean_size": 20.1, "mean_absolute_difference_in_changes_between_members_as_percent_of_their_mean_size": 54.6}, "HSE06 against r²SCAN+rVV10": {"on_each_member's_sign": {"agree": 3, "disagree": 0}, "on_each_pair's_order": {"agree": 3, "disagree": 0}, "mean_difference": -0.3, "mean_absolute_difference_as_percent_of_the_mean_size": 2.9, "mean_absolute_difference_in_changes_between_members_as_percent_of_their_mean_size": 7.7}}}, {"quantity": "the monoclinic phase's mean static permittivity", "methods_and_checks": ["DFT, for one domain at 0 K, from structures that the learned potential PET-MAD proposed. Each functional has its own relaxations. Against measurements, the static permittivity of stress-free cells in r²SCAN+rVV10 had errors of −31 to +145% (8 values) in HfO2 and its alloys and −11 to +27% (6 values) in ZrO2 and its alloys."], "members": [{"member": "n = 0 (Hf32O64)", "r²SCAN+rVV10": 17.3, "r²SCAN": 17.6, "PBEsol": 18.2, "LDA": 17.5, "HSE06": 17.0}, {"member": "n = 1 (Hf29La2MoO64)", "r²SCAN+rVV10": 19.0, "r²SCAN": 19.8, "PBEsol": 20.1, "LDA": 19.0, "HSE06": 19.7}, {"member": "n = 2 (Hf26La4Mo2O64)", "note": "In every method the monoclinic cell lies 26 to 38% of the way from the pure phase to the tetragonal phase, so its permittivity can be far from an undistorted one's.", "r²SCAN+rVV10": 28.5, "r²SCAN": 26.2, "PBEsol": 28.1, "LDA": 24.0, "HSE06": 25.1}], "agreement": {"margin": 0.2, "all methods": {"on_each_member's_sign": {"agree": 3, "disagree": 0}, "on_each_pair's_order": {"agree": 3, "disagree": 0}}, "r²SCAN against r²SCAN+rVV10": {"on_each_member's_sign": {"agree": 3, "disagree": 0}, "on_each_pair's_order": {"agree": 3, "disagree": 0}, "mean_difference": -0.4, "mean_absolute_difference_as_percent_of_the_mean_size": 5.2, "mean_absolute_difference_in_changes_between_members_as_percent_of_their_mean_size": 27.7}, "PBEsol against r²SCAN+rVV10": {"on_each_member's_sign": {"agree": 3, "disagree": 0}, "on_each_pair's_order": {"agree": 3, "disagree": 0}, "mean_difference": 0.533, "mean_absolute_difference_as_percent_of_the_mean_size": 3.7, "mean_absolute_difference_in_changes_between_members_as_percent_of_their_mean_size": 13.4}, "LDA against r²SCAN+rVV10": {"on_each_member's_sign": {"agree": 3, "disagree": 0}, "on_each_pair's_order": {"agree": 3, "disagree": 0}, "mean_difference": -1.43, "mean_absolute_difference_as_percent_of_the_mean_size": 7.3, "mean_absolute_difference_in_changes_between_members_as_percent_of_their_mean_size": 42.0}, "HSE06 against r²SCAN+rVV10": {"on_each_member's_sign": {"agree": 3, "disagree": 0}, "on_each_pair's_order": {"agree": 3, "disagree": 0}, "mean_difference": -1.0, "mean_absolute_difference_as_percent_of_the_mean_size": 6.8, "mean_absolute_difference_in_changes_between_members_as_percent_of_their_mean_size": 36.6}}}]}